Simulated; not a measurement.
{"step": "CH3OH* → CH2OH* + H*", "covered_by": "(Cp)*, 3 in the cell, or 1.9 a nm²", "abbreviations": {"Cp": "cyclopentadienyl, C5H5"}, "face": "Rh(111)", "about": "Part of a network of reactions for the thermal atomic layer deposition of Rh on itself. The slab was cut from the crystal at rev-vdW-DF2's lattice (a = 3.811 Å), and is 6.6 Å thick, with its lowest 50% of atoms held. In rev-vdW-DF2's tests of this slab with Cl, CO and an adatom, a finer k-mesh than the energies' moved an energy of adsorption by up to 0.01 eV (0.6%), a wider cell (where the site was the same) by 0.04 eV (2.1%), and more held layers by 0.06 eV (3.0%), where the percentages are of those energies' mean size. The clean slab has no moment in rev-vdW-DF2, but r²SCAN+rVV10 has a magnetic state that is 3 meV an atom lower, which isn't used.", "method": "Plane-wave PAW DFT in our DFT code. rev-vdW-DF2 made the structures and vibrations, from starts that learned potentials proposed, and r²SCAN+rVV10, optB88-vdW and RPBE are single points on those structures. optB88-vdW is close kin to rev-vdW-DF2, so their agreement shows little. RPBE has no dispersion, so it binds large fragments too weakly, to the slab and to each other. A star marks what is adsorbed. Energies are electronic, with no zero-point energy unless they say so. PET-MAD ran with D3 dispersion. The slab is Rh100, with its lowest 50 atoms held, in a cell of 1.57 nm² by 25 Å, with a dipole correction. Its k-mesh is 2×2 shifted for structures and 3×3 for energies, which are extrapolated from a Gaussian smearing of 0.2 eV. Each energy had a search for lower electronic states. rev-vdW-DF2's also tested for a magnet, and the other methods have spin only where it found one. In a bond or a structure the slab's atoms are marked (s) and the layer's (l), and z is from the slab's highest atom under the layer alone. Atoms count as bonded within 1.22 times the sum of their covalent radii plus 0.1 Å, and hollows of different stacking aren't told apart. Wavenumbers are with the slab held still, so by the reduced mass the stretch of a bond to one of its atoms is too low, by up to about half where that atom is much the lighter. The layer is held still too, so the stretch of a heavy atom's bond to one of its light atoms can be several times too low. The layer's copies are spectators, and whatever the equation names is added to them. Every structure has that same count, which stay whole on the slab but are arranged anew, and its energy is taken against the layer alone, as its own search arranged it, which needn't be the lowest way. What is added can squeeze the spectators into the rest of a small cell, which can cost more than on a wide face at this coverage. Only a metal atom that is added, bare or in a complex, may bond to spectators, and not if one of its ligands is their like. Any other bond to one counts as another species, and so as another step. Whether such a layer would form, or last at a process's temperature, isn't tested here. Each reactant and product is at its lowest found, in a cell of its own with the whole layer.", "the_layer_alone_in_rev-vdW-DF2": {"copies_by_their_bonds": {"C to 1 Rh (×5)": 3}}, "search": "The learned potential PET-MAD began 18 scans and 40 guesses with the bonds half made, tried tops in 64 further arrangements of the spectators, and refined the lowest. DFT tried 3 of its lowest paths, and a lower one may exist. Moves between sites, of the spectators too, are taken to be faster than the step.", "known_errors": ["Against 15 barriers of small molecules on Ru, Rh, Ir and NiAl, derived from measurements (three are those of functionals that match molecular beams, one of them RPBE), the mean absolute error was 0.41 eV (46% of the mean size) in rev-vdW-DF2, 0.50 (55%) in r²SCAN+rVV10, 0.35 (39%) in optB88-vdW and 0.16 (18%) in RPBE. On average rev-vdW-DF2 put the 7 from the gas 0.56 eV (77%) too low, the 5 splittings on the surface 0.29 eV (31%) too low and the 3 recombinations 0.28 eV (22%) too high. In rev-vdW-DF2, 29 differences between them of over 0.2 eV (0.87 on average) were 58% off, and 86% had the right sign. So rev-vdW-DF2 missed our pass mark (0.2 eV and 25%, with differences under 50% off and 85% right in sign). RPBE met it. Trends between faces are barely tested. No measured case had a halogen, a precursor or a large ligand, or was on Mo or a silicide.", "That check is of clean faces. Among spectators only two values were checked, water's binding among O on Ru and CO's barrier to burning among O on Rh (with 0.44 of a layer, against the measured 0.5), and the mean absolute error was 0.18 eV (20% of the mean size) in rev-vdW-DF2, 0.33 (37%) in r²SCAN+rVV10, 0.18 (21%) in optB88-vdW and 0.27 (30%) in RPBE. These are too few for a pass.", "A lower arrangement may exist. A fragment that is no step's reactant has seldom had such a start.", "Of 161 random states and tops on covered faces, a search twice as long from another seed found one lower by over 0.1 eV for 29 (18%), by 1.12 eV at most, and only a higher one for 25. It found one for 1 of the 2 that had none.", "In 14 random cases with no spin in the narrower cells, VASP's r²SCAN+rVV10 gave the saddles' heights over their two ends within 0.008 eV of this program's on average (1.0% of their mean size), and 0.04 eV at worst."], "outcome": "The top is a saddle that was converged on DFT's forces, with a negative curvature along its mode. DFT relaxations from its two sides gave the structures before and after it. Those could stop at 0.05 eV/Å, so either may be a shelf and no true minimum.", "top_above_the_reactants_eV": {"covered": {"rev-vdW-DF2": 0.65, "r²SCAN+rVV10": 0.6, "optB88-vdW": 0.77, "RPBE": 0.98, "range": "0.38 eV, 51% of their mean size (0.17 eV without RPBE)"}, "clean": {"rev-vdW-DF2": 0.68, "r²SCAN+rVV10": 0.65, "optB88-vdW": 0.79, "RPBE": 0.89}}, "top_above_the_free_molecule_eV": {"covered": {"rev-vdW-DF2": 0.11, "r²SCAN+rVV10": -0.02, "optB88-vdW": 0.15, "RPBE": 0.98, "range": "1.00 eV, 317% of their mean size (0.17 eV without RPBE)", "signs": "too near zero to tell"}, "clean": {"rev-vdW-DF2": 0.02, "r²SCAN+rVV10": -0.18, "optB88-vdW": 0.1, "RPBE": 0.86}}, "top_above_the_products_eV": {"covered": {"rev-vdW-DF2": 0.75, "r²SCAN+rVV10": 0.86, "optB88-vdW": 0.76, "RPBE": 0.7, "range": "0.16 eV, 21% of their mean size (0.11 eV without RPBE)"}, "clean": {"rev-vdW-DF2": 0.81, "r²SCAN+rVV10": 0.86, "optB88-vdW": 0.83, "RPBE": 0.78}}, "reaction_energy_eV": {"covered": {"rev-vdW-DF2": -0.1, "r²SCAN+rVV10": -0.25, "optB88-vdW": 0.0, "RPBE": 0.28, "range": "0.53 eV, 337% of their mean size (0.25 eV without RPBE)", "signs": "differ, but only by RPBE's"}, "clean": {"rev-vdW-DF2": -0.13, "r²SCAN+rVV10": -0.22, "optB88-vdW": -0.04, "RPBE": 0.12}}, "rise_of_the_top_from_the_clean_face_eV": {"rev-vdW-DF2": 0.09, "r²SCAN+rVV10": 0.16, "optB88-vdW": 0.06, "RPBE": 0.11, "range": "0.10 eV, 95% of their mean size (0.10 eV without RPBE)", "signs": "agree"}, "rates": {"about": "By transition-state theory, at kT/h over the highest in free energy of the top and the two sides, with no tunnelling, diffusion or count of equivalent paths. Where two fragments meet, a constant is per site, and is to be multiplied by both coverages. The adsorbate's atoms vibrate harmonically on a rigid slab, with imaginary modes and those under 50 cm⁻¹ raised to that, which understates the entropy of what is loosely bound. They leave out the layer's own vibrations and the entropy of its arrangements.", "°C": [200, 300, 400], "forward": {"rev-vdW-DF2_zero_point_change_to_the_top_eV": -0.15, "rev-vdW-DF2_prefactor_over_the_top_at_300_°C_per_s": "5.6e+11", "log10_rate_constant_per_s": {"rev-vdW-DF2": [6.3, 7.3, 8.0], "r²SCAN+rVV10": [6.9, 7.7, 8.4], "optB88-vdW": [5.1, 6.3, 7.1], "RPBE": [2.9, 4.5, 5.6], "range": [4.0, 3.2, 2.8], "range_without_RPBE": [1.8, 1.4, 1.3]}}, "backward": {"rev-vdW-DF2_zero_point_change_to_the_top_eV": -0.03, "rev-vdW-DF2_prefactor_over_the_top_at_300_°C_per_s": "3.4e+13", "log10_rate_constant_per_s": {"rev-vdW-DF2": [5.8, 7.2, 8.2], "r²SCAN+rVV10": [4.7, 6.3, 7.4], "optB88-vdW": [5.6, 7.1, 8.1], "RPBE": [6.3, 7.6, 8.6], "range": [1.6, 1.3, 1.2], "range_without_RPBE": [1.1, 0.9, 0.8]}}, "from_the_gas": {"about": "Of an ideal gas that is trapped at every collision, and then either leaves or takes this step, on 15 sites a nm². It assumes a free way to where the path begins, which may be a ready hole in the layer, so the real chance may be orders of magnitude lower.", "collisions_per_site_and_s_at_10_Pa": [14000.0, 13000.0, 12000.0], "log10_chance_per_collision_if_the_way_in_is_free": {"rev-vdW-DF2": [-3.6, -3.5, -3.3], "r²SCAN+rVV10": [-2.2, -2.3, -2.4], "optB88-vdW": [-4.0, -3.8, -3.7], "RPBE": [-12.8, -11.1, -9.8], "range": [10.6, 8.8, 7.4], "range_without_RPBE": [1.8, 1.5, 1.3]}}}, "in_rev-vdW-DF2": {"apart": {"CH3OH*": "no bond to the slab", "CH2OH*": "C to 1 Rh; O to 1 Rh", "H*": "H to 3 Rh"}, "along_the_path": {"before": {"eV_against_the_top_on_the_structures_mesh": -0.61, "parting_C1–H3_Å": 1.11, "bonded": "no bond to the slab"}, "top": {"eV_against_the_top_on_the_structures_mesh": 0.0, "parting_C1–H3_Å": 1.51, "bonded": "C to 1 Rh; H to 1 Rh"}, "after": {"eV_against_the_top_on_the_structures_mesh": -0.53, "parting_C1–H3_Å": 2.48, "bonded": "C to 1 Rh; H to 3 Rh"}}, "at_the_top": {"bonds_to_the_slab_Å": {"C1–Rh(s)": [2.27], "H3–Rh(s)": [1.66]}, "own_bonds_Å": {"C1–H2": 1.1, "C1–H4": 1.1, "C1–O5": 1.39, "O5–H6": 0.99}, "bader_charge_e": -0.04, "bader_charges_e": {"C1": 0.41, "H2": 0.04, "H3": 0.01, "H4": 0.05, "O5": -1.07, "H6": 0.52}, "work_function_eV": {"the_layer_alone": 4.02, "with_it": 4.08}, "wavenumbers_cm-1": "886i 68 87 120 200 361 467 539 698 1007 1103 1144 1331 1402 1709 2911 3000 3266", "to_the_nearest_spectators_Å": ["O5–H(l) 2.64", "H6–H(l) 2.73", "H4–H(l) 3.27"], "structure_Å": "C1 0.00 0.00 2.23; H2 0.61 0.64 2.89; H3 1.06 0.31 1.20; H4 -1.04 0.36 2.23; O5 0.15 -1.32 2.65; H6 -0.38 -1.88 2.03; Rh(s) -0.05 0.15 -0.03; H(l) 1.84 -3.33 2.39; H(l) -1.30 -4.42 2.39; H(l) -4.28 0.82 2.42"}}, "notes": ["CH3OH* is bound differently on the clean face (O to 1 Rh), so the two faces' values are of unlike states.", "Some of the clean face's values are from a cell of another width."], "doubts": ["The barrier to getting through the layer from the gas has no estimate here, and may be what limits this step."], "run_times": ["a search for a fragment's layers with the learned potential PET-MAD (160 atoms): 1,438 s on 16 vCPUs (AMD EPYC).", "anneals by molecular dynamics, and relaxations with a learned potential, and not DFT (130 atoms): 100 s on one shared H100.", "relaxations with a learned potential, and not DFT (130 atoms): 1 s on one shared H100.", "rev-vdW-DF2 relaxation of a slab in our DFT code, 4 runs (130 atoms): 118 to 147 s each on 16 vCPUs (AMD EPYC).", "rev-vdW-DF2 single point on a slab in our DFT code, with a search for lower electronic states, 3 runs (130 to 136 atoms): 117 to 2,758 s each on 16 vCPUs (AMD EPYC, Intel Xeon).", "a search for a fragment's poses with the learned potential PET-MAD (106 atoms): 303 s on 16 vCPUs (AMD EPYC).", "a search for a step's saddles with the learned potential PET-MAD, 2 runs (106 to 136 atoms): 1,828 to 2,124 s each on 16 vCPUs (Intel Xeon).", "a search for a fragment's poses among spectators with the learned potential PET-MAD (136 atoms): 1,036 s on 16 vCPUs (Intel Xeon).", "rev-vdW-DF2 search for a saddle and its ends in our DFT code, with the learned potential PET-MAD choosing the steps (136 atoms): 3,272 s on 16 vCPUs (Intel Xeon).", "r²SCAN+rVV10 single point on a slab in our DFT code, with a search for lower electronic states, 2 runs (130 to 136 atoms): 287 to 449 s each on 16 vCPUs (AMD EPYC).", "optB88-vdW single point on a slab in our DFT code, with a search for lower electronic states, 2 runs (130 to 136 atoms): 89 to 316 s each on 16 vCPUs (AMD EPYC).", "RPBE single point on a slab in our DFT code, with a search for lower electronic states, 2 runs (130 to 136 atoms): 79 to 111 s each on 16 vCPUs (AMD EPYC).", "rev-vdW-DF2 force constants of an adsorbate by finite differences in our DFT code (136 atoms): 1,626 s on 16 vCPUs (AMD EPYC)."]}